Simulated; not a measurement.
{"formula": "RbHS3", "space_group": "P2_1", "property": "relaxed structure and formation energy", "method": {"name": "r²SCAN+rVV10", "program": "dft", "known_error": "On compounds with a large volume per atom in our tests, it missed measured formation enthalpies by 0.06 eV per atom and volumes by 1.7% on average. Its competing phases and elements may have used any of our builds. Put on one zero, their energies agreed within 0.13 meV per atom in nine of ten, but about one magnetic run in fifty ended in another state."}, "notes": ["A learned potential took the relaxation's first steps, and DFT finished it. No distortion of lower symmetry was looked for, except any that an order of spins or orbitals brings, so the crystal may be unstable against one.", "The hull is built from a list of measured and predicted phases of these elements, in the same method. Most of those were relaxed by a learned potential and then loosely by DFT, which in a few left the potential's cell as it was.", "The formation energy leaves out zero-point energy, which matters with so much hydrogen.", "A label such as S1 counts that element's sites, in the structure's order.", "The formation energy is relative to bcc Rb, H₂ molecules and orthorhombic S₈.", "Our list of phases has no other structure of this formula, so none was compared.", "The gap in r²SCAN+rVV10 is typically 20 to 30% too narrow, by our tests."], "structure": {"cell": {"a": 4.992, "b": 7.81, "c": 6.426, "beta": 105.43}, "sites": [["Rb", "2a", 0.0373, 0, 0.3047], ["H", "2a", 0.2565, 0.0847, 0.8789], ["S", "2a", 0.0726, 0.4136, 0.21], ["S", "2a", 0.3578, 0.6024, 0.3327], ["S", "2a", 0.4788, 0.204, 0.9071]], "relaxed_in": "r²SCAN+rVV10", "before_relaxation": {"source": "a calculated one from the Alexandria database", "space_group": "P2_1", "cell": {"a": 5.223, "b": 8.054, "c": 6.708, "beta": 108.02}, "sites": [["Rb", "2a", 0.0358, 0, 0.2903], ["H", "2a", 0.2696, 0.0788, 0.8546], ["S", "2a", 0.0668, 0.4257, 0.2257], ["S", "2a", 0.3525, 0.6074, 0.3408], ["S", "2a", 0.4906, 0.1933, 0.8911]]}}, "values": {"formation_energy_eV_per_atom": -0.535, "energy_above_hull_meV_per_atom": 36, "cohesive_energy_eV_per_atom": 3.01, "band_gap_eV": 2.14, "gap_is_direct": false, "least_direct_gap_eV": 2.15, "density_g_per_cm3": 2.51, "volume_Å3_per_atom": 24.15, "magnetic_order": "none", "dimensions_of_bonding": 3, "is_polar": true, "nearest_neighbours_Å": {"H–S": 1.42, "S–S": 2.06, "Rb–S": 3.28}, "neighbours": {"Rb": "12 S at 3.28 to 4.22 Å [3 more S at 4.63 to 4.75 Å]", "H": "1 S at 1.42 Å, facing 1 S at 2.08 Å (S–H···S 172°)", "S1": "1 S at 2.06 Å and 3 Rb (1 at 3.28, 1 at 3.30 and 1 at 3.38 Å)", "S2": "2 S at 2.06 and 2.08 Å (111° apart) and 3 Rb (1 at 3.38, 1 at 3.48 and 1 at 3.52 Å)", "S3": "1 H at 1.42 Å, 1 S at 2.08 Å and 5 Rb at 3.46 to 4.22 Å"}, "lowest_mixture_of_other_formulas": [{"formula": "Rb2S5", "space_group": "P2_12_12_1", "share_of_atoms": 0.7, "formation_energy_eV_per_atom": -0.74, "structure_is_from": "the Materials Project"}, {"formula": "H2S", "space_group": "Pbcm", "share_of_atoms": 0.3, "formation_energy_eV_per_atom": -0.175, "structure_is_from": "the Materials Project"}], "energy_above_that_mixture_meV_per_atom": 36}, "notes_on_the_results": {"notes": ["No moments survive from a start with parallel spins.", "The band gap is indirect, from the zone-boundary point k = (0, 0, 0.5) to the zone-boundary point k = (0.5, 0, −0.5). The least direct gap lies at the zone-boundary point k = (0, 0, 0.5). Here k is in the reciprocal axes of the conventional cell."]}, "run_times": {"relaxation_and_ground_state": ["The learned potential PET-MAD, first guess at the structure, which DFT may not use (10 atoms): 12 s on 4 vCPUs (AMD EPYC).", "r²SCAN+rVV10 single point, 2 runs (10 atoms): 15 s (40 k-points, spin-polarised) and 19 s (160 k-points) on 4 vCPUs (Intel Xeon).", "r²SCAN+rVV10 relaxation (10 atoms, 40 k-points, 10 steps): 22 s on 4 vCPUs (Intel Xeon 6975P-C).", "r²SCAN+rVV10 single point with band energies, 2 runs (10 atoms, 40 k-points): 9 s (bands at 28 k-points) and 19 s (bands at 102 k-points) on 4 vCPUs (Intel Xeon 6975P-C).", "Together these used 6.4 vCPU-minutes."]}}